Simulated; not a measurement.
{"formula": "C9H3BrOS2", "space_group": "P-1", "property": "spin–orbit splittings at the band edges", "method": {"name": "r²SCAN with spin–orbit coupling", "program": "dft", "known_error": "In our tests on 11 semiconductors with no atom heavier than tellurium, r²SCAN's split-off energies were typically 5% under the measured ones (in Carrier and Wei, arXiv:cond-mat/0403409), while its gaps are usually too narrow, and its spin splittings have had only one test against measurement (Sakano et al., arXiv:1205.3005)."}, "notes": ["The bands, and so the gap, were made self-consistent with spin–orbit coupling, with no atom moved.", "The crystal has an inversion, which with time reversal keeps every level twofold, so no band's spins are split.", "Coordinates of k are in the reciprocal axes of the conventional cell.", "The remaining notes are on the crystal's structure and ground state.", "In a crystal of molecules, the gap in r²SCAN+rVV10 was typically 35 to 45% narrower than by G₀W₀ in our tests."], "structure": {"cell": {"a": 7.662, "b": 7.722, "c": 15.397, "alpha": 82.72, "beta": 80.64, "gamma": 73.62}, "sites": [["C", "2i", 0.0497, 0.5338, 0.2217], ["C", "2i", 0.1156, 0.6185, 0.1454], ["C", "2i", 0.1484, 0.7995, 0.1155], ["C", "2i", 0.1452, 0.3141, 0.4535], ["C", "2i", 0.1511, 0.335, 0.0968], ["C", "2i", 0.1703, 0.2056, 0.5386], ["C", "2i", 0.1736, 0.5042, 0.074], ["C", "2i", 0.2046, 0.0495, 0.6858], ["C", "2i", 0.2268, 0.781, 0.0219], ["C", "2i", 0.2455, 0.6083, 0.9982], ["C", "2i", 0.3277, 0.3499, 0.4242], ["C", "2i", 0.3444, 0.1832, 0.5607], ["C", "2i", 0.3362, 0.5844, 0.912], ["C", "2i", 0.3618, 0.0944, 0.6456], ["C", "2i", 0.3855, 0.7362, 0.8717], ["C", "2i", 0.3801, 0.7086, 0.5352], ["C", "2i", 0.4085, 0.4359, 0.3527], ["C", "2i", 0.4487, 0.268, 0.4884], ["H", "2i", -0.0029, 0.5826, 0.286], ["H", "2i", 0.1783, -0.0174, 0.7505], ["H", "2i", 0.1825, 0.2202, 0.0583], ["H", "2i", 0.2604, 0.7527, 0.5014], ["H", "2i", 0.3503, 0.5104, 0.2952], ["H", "2i", 0.4583, 0.7535, 0.8063], ["O", "2i", 0.0072, 0.364, 0.4169], ["O", "2i", 0.1216, 0.9301, 0.1579], ["S", "2i", 0.0332, 0.1162, 0.6201], ["S", "2i", 0.0596, 0.3144, 0.2069], ["S", "2i", 0.321, 0.9099, 0.9392], ["S", "2i", 0.3667, 0.5848, 0.6368], ["Br", "2i", 0.3903, 0.3676, 0.8577], ["Br", "2i", 0.4245, 0.9541, 0.2999]], "relaxed_in": "r²SCAN+rVV10", "starting_structure": "a measured one from the Crystallography Open Database"}, "values": {"r²SCAN_gap_without_the_coupling_eV": 2.05, "r²SCAN_gap_with_the_coupling_eV": 2.05, "valence_top_at": "near k = (0.17, 0.17, −0.17)", "conduction_bottom_at": "zone-boundary point k = (0, 0.5, 0.5)", "valence_spin_splitting_meV": 0, "valence_spin_splitting_coefficient_α_eV_Å": 0, "conduction_spin_splitting_meV": 0, "conduction_spin_splitting_coefficient_α_eV_Å": 0}, "ground_state": {"method": "r²SCAN+rVV10", "program": "dft", "energy_above_hull_meV_per_atom": 332, "magnetic_order": "none"}, "notes_on_the_results": {"notes": ["Without the coupling, the conduction edge at the zone-boundary point k = (0, 0.5, 0.5) has three levels within 158 meV. With it, the second pair of levels there lies 53 meV higher than the first, and the third 158 meV higher. The closest fit to one threefold level has a split-off energy of 4.7 meV. That doesn't count as a value, since unrelated levels can fit so small an energy by chance.", "Without the coupling, the valence edge isn't a threefold level that lies clear of the other bands, so it gets no split-off energy.", "The remaining notes are on the crystal's structure and ground state.", "Its volume ends 8% smaller than in the measured structure from which it began. The calculation leaves out thermal and zero-point expansion."]}, "run_times": {"this_property": ["r²SCAN single point, 2 runs (64 atoms): 11 s (12 k-points) and 22 s (50 k-points) on 16 vCPUs.", "r²SCAN single point with band energies, 3 runs (64 atoms, 12 k-points): from 28 s (bands at 30 k-points) to 43 s (bands at 59 k-points) on 16 vCPUs, summing to 1.8 min.", "r²SCAN+SOC single point with band energies (64 atoms, 12 k-points, with a search for the band edges over many further k-points): 29 s on 16 vCPUs (AMD EPYC).", "Together these used 45 vCPU-minutes."]}}